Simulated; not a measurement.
{"formula": "TlAgSe", "space_group": "Pnma", "property": "orbital make-up of the electronic states", "method": {"name": "r²SCAN, with Löwdin's projections of the states", "program": "our DFT code", "known_error": "In our tests on 61 crystals, our DFT code and VASP agreed within 0.05 eV on a centre and 1 point on a share nine times in ten, but another choice of orbitals often changes a share by 10 to 60% of itself, and typically moves a centre by 0.1 eV, or by 0.3 for an early metal's d and 0.7 for a metal's p."}, "notes": ["Our DFT code projects the states on free atoms' orbitals, made orthogonal by Löwdin's method, and our own script averages over energy, so counts and shares are approximate.", "A shell's centre is the mean energy of the middle 80% of its filled states, over all its element's atoms, and its marks are the means around their 10% and 90% points. Its count includes its share of the bonds, so a formally empty shell has one too.", "Energies are from the valence-band top, and states are counted down to −12 eV, or −17 for Tl 6s, Tl 6p and Se 4p. A shell may have gaps between its marks, so its centre is a mean and needn't be a level. Weight in a distant band can pull a mark far out, and the centre too.", "The shares of the highest filled and the lowest empty state are means over any states that are degenerate with them. Those within 0.3 eV can differ, since a flatter band nearby can outweigh that state.", "The rest of the states lies in shells that aren't named, such as most elements' outer s, or in no orbital, as between the atoms. Most metals' empty p shells aren't projected on, so their neighbours' counts and shares take in part of that weight.", "These states are calculated without spin–orbit coupling, which would split Se 4p and Tl 6p.", "The remaining notes are on the crystal's structure and ground state.", "r²SCAN puts Cu's and Ag's filled d levels too high, so such a compound's gap is typically 0.6 to 1.1 eV too narrow, and can close.", "With spin–orbit coupling a gap in r²SCAN is usually too narrow, so it needn't be nearer the real one than the gap without."], "structure": {"cell": {"a": 8.419, "b": 4.67, "c": 7.559}, "sites": [["Tl", "4c", 0.0035, 0.25, 0.181], ["Ag", "4c", 0.3268, 0.25, 0.9155], ["Se", "4c", 0.1812, 0.25, 0.6016]], "relaxed_in": "r²SCAN", "starting_structure": "a calculated one from the Materials Project"}, "values": {"filled_shells": {"Tl 6s": {"electrons_per_atom": 1.8, "centre_eV": -4.99, "lower_mark_eV": -6.7, "upper_mark_eV": -1.3}, "Tl 6p": {"electrons_per_atom": 1.2, "centre_eV": null, "lower_mark_eV": null, "upper_mark_eV": -1.2}, "Ag 4d": {"electrons_per_atom": 9.8, "centre_eV": -3.78, "lower_mark_eV": -4.6, "upper_mark_eV": -2.3}, "Se 4p": {"electrons_per_atom": 4.7, "centre_eV": -2.34, "lower_mark_eV": -5.2, "upper_mark_eV": -0.5}}, "shares_within_0.3_eV_of_the_valence_band_top_percent": {"Se 4p": 69, "Ag 4d": 19, "Tl 6s": 6, "Tl 6p": 2, "the rest": 3}, "shares_within_0.3_eV_of_the_conduction_band_bottom_percent": {"Tl 6p": 52, "Se 4p": 16, "Ag 4d": 3, "Tl 6s": 2, "the rest": 26}, "shares_of_the_highest_filled_state_percent": {"Se 4p": 71, "Ag 4d": 21, "Tl 6s": 4, "Tl 6p": 1, "the rest": 2}, "shares_of_the_lowest_empty_state_percent": {"Tl 6p": 64, "Se 4p": 6, "Ag 4d": 4, "Tl 6s": 2, "the rest": 25}}, "ground_state": {"method": "r²SCAN", "program": "our DFT code", "energy_above_hull_meV_per_atom": 0, "magnetic_order": "none"}, "notes_on_the_results": {"notes": ["Part of Tl 6p lies far down, among the s bands, which pull its lower mark down to −11.6 eV, and can pull its centre too, which comes out at −3.94 eV, so neither is given as a value."]}, "run_times": {"this_property": ["Our DFT code, r²SCAN single point with density of states (12 atoms, 96 k-points, 672-point k-mesh for the density of states): 27 s on 16 vCPUs (AMD EPYC)."]}}